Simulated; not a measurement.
{"material": "amorphous SiO₂/largely crystalline HfO₂ with an oxide layer of 50% Mg and 50% Rb", "family": "dipole layers between amorphous silica and largely crystalline hafnia", "design": {"dopant": "Rb", "codopant": "Mg", "share": 50}, "added_cations_1e14_per_cm2": {"Mg": 3.63, "Rb": 3.63}, "method": "Learned potentials made this structure. NEP89 quenched the two films, and PET-MAD relaxed them, and then, with every mass set to 25 u, melted the middle of the stack at 5000 K, held it at 3200 K for 4.5 ps, cooled it to 1400 K in 9 ps and then to 100 K, and relaxed it. r²SCAN at 500 eV (PAW, Γ point, dipole correction) then relaxed it for up to 12 steps, towards 0.12 eV/Å. Atoms tagged 0 stayed where the potentials put them, and those tagged 2 moved as one body. The undoped stacks' and crystalline oxides' values were calculated beforehand in the DFT code, with the same PAW files. A threshold shift is the vacuum step of a blank, which is the same stack with a layer of HfO₂, less this stack's.", "check_against_measurements": "This method missed its check: for six elements, differences between mean shifts were 0.32 V off, where 0.25 was allowed and predicting no change gives 0.44. That supports a large change's direction, and not its size. The other quantities are unchecked. No measured shift was compared for Rb.", "limits": "There is no silicon channel, gate metal or fixed charge, and the layer was put at the interface by hand. The potentials have no explicit long-range electrostatics. PET-MAD's energies favour large dipoles more than r²SCAN's do, so it probably exaggerates differences between layers. The slab's free faces can set its gap. The melt's height is fixed by an assumed volume for each oxide, which the added thickness mostly repeats.", "note": "This is one small glass. Its step scatters from glass to glass by 0.6 to 1.2 V, depending on the layer, so only the mean of many is a prediction. A state's shares are as the DFT code divides it among the atoms, and another division would give other shares.", "zero_of_the_shifts": "The blank only adds HfO₂ to HfO₂, which should shift nothing, yet its vacuum step lies 0.26 ± 0.05 V from that of the stack with no layer, for an unknown cause. So the zero of these shifts is unsure by about that much, and those from the blank were mostly more negative than the measured ones.", "threshold_shift_of_all_cells_V": {"mean": -1.329, "standard_error": 0.092, "cells": 126, "mean_from_the_stack_with_no_layer": -1.071}, "r2SCAN": {"vacuum_step_hafnia_less_silica_eV": -0.984, "slab_gap_eV": 3.129, "highest_filled_state_shares": {"O": 0.95, "Si": 0.03, "Hf": 0.0, "Rb": 0.02, "Mg": 0.0}, "lowest_empty_state_shares": {"O": 0.39, "Si": 0.0, "Hf": 0.61, "Rb": 0.0, "Mg": 0.0}, "threshold_shift_V": 0.216, "largest_force_left_eV_per_angstrom": 0.12, "dopants": {"Mg": {"effective_coordination_number": 4.0, "oxygen_bond_angstrom": 2.001, "share_of_its_oxygens_on_Si": 0.24, "share_of_its_oxygens_on_Hf": 0.88}, "Rb": {"effective_coordination_number": 6.29, "oxygen_bond_angstrom": 3.038, "share_of_its_oxygens_on_Si": 0.62, "share_of_its_oxygens_on_Hf": 0.5}}, "Si_O_Si_bridges": 46, "oxygens_on_one_Si": 5, "O_O_bonds": 0}, "structure_from_the_learned_potentials": {"cell_angstrom": [10.5, 10.5, 29.0], "elements": "O Si Si O O Si Si O O Si O O O O O O Si Si O O O O O Si O O O O O Si O O Si Si Si O O O O O Si O Si O O Si O Si O O O O O O Si Si Si O Si O Si O O O O O Si Si Si O O O O O Hf O O O O O Hf O Hf O Hf O O O O Hf O O O O O Hf O Hf Hf O Hf O O Hf Hf O O O O Hf O O Hf O O Hf Hf O Hf Hf O Hf Hf O O O Hf O O O O Hf O Hf O O Hf Hf O O O O O O Rb O Mg Mg O Mg Rb Mg Rb O Rb O O O", "tags": "10001001011011011111001100001111101001110010110010011001110010110010011122221221212122121122222112222121121211221221121211111121211221122211111111111111111111", "positions_angstrom": [[0.298, 3.565, 12.001], [0.858, 0.258, 6.714], [0.683, 7.931, 6.367], [0.767, 7.976, 7.997], [6.348, 10.061, 12.93], [5.648, 7.048, 6.621], [1.409, 3.101, 6.78], [4.445, 6.014, 13.17], [6.904, 7.275, 5.569], [4.577, 9.874, 12.751], [2.783, 9.522, 12.51], [8.52, 2.298, 8.242], [4.269, 10.443, 14.226], [8.349, 8.978, 14.495], [2.857, 6.079, 8.086], [4.573, 0.454, 11.452], [2.813, 5.798, 13.392], [7.749, 10.253, 13.602], [0.266, 8.631, 12.402], [1.872, 8.563, 10.243], [10.346, 3.455, 6.521], [1.143, 9.414, 5.833], [2.373, 2.526, 10.818], [9.505, 9.17, 11.466], [4.306, 6.373, 5.965], [8.108, 4.556, 7.02], [7.948, 8.412, 7.654], [8.141, 2.042, 5.769], [8.488, 7.927, 11.305], [7.657, 2.612, 9.578], [8.931, 5.342, 11.759], [1.834, 5.077, 10.331], [4.996, 6.777, 11.792], [8.178, 8.204, 6.033], [5.229, 0.622, 10.005], [1.36, 10.481, 8.237], [1.685, 6.778, 5.839], [4.025, 1.338, 9.087], [5.924, 9.715, 9.487], [2.127, 6.913, 12.418], [8.206, 0.493, 6.322], [6.148, 6.028, 7.769], [9.189, 3.746, 12.019], [6.993, 0.261, 7.417], [6.362, 5.689, 17.308], [1.856, 8.419, 11.88], [1.627, 2.932, 8.367], [8.802, 3.104, 6.846], [10.06, 9.581, 9.985], [5.395, 8.51, 7.35], [6.852, 3.969, 9.272], [8.707, 2.87, 10.74], [4.154, 6.334, 10.461], [9.749, 0.4, 6.837], [2.838, 5.842, 6.492], [2.99, 2.594, 9.302], [8.025, 6.409, 10.972], [6.502, 6.255, 11.506], [6.639, 9.308, 8.086], [1.596, 1.596, 6.146], [1.741, 3.9, 11.448], [2.412, 4.269, 6.207], [4.891, 8.312, 12.158], [6.52, 1.604, 10.09], [9.667, 7.594, 5.843], [8.064, 9.692, 5.328], [3.215, 5.423, 9.517], [0.899, 9.18, 9.088], [7.376, 5.182, 8.338], [8.202, 6.138, 9.368], [8.535, 3.167, 13.312], [3.892, 3.958, 9.227], [4.687, 6.555, 21.861], [4.357, 8.304, 23.672], [3.209, 10.055, 23.246], [7.166, 4.805, 23.626], [0.684, 4.755, 20.096], [9.61, 8.308, 23.669], [7.209, 10.058, 21.666], [3.438, 4.116, 16.674], [0.545, 1.305, 22.139], [2.651, 8.67, 19.282], [5.802, 4.804, 22.147], [0.128, 7.875, 19.89], [3.212, 3.054, 23.243], [1.914, 4.81, 23.622], [4.671, 6.679, 18.775], [7.215, 6.549, 21.664], [7.061, 10.367, 17.401], [10.464, 1.364, 18.189], [4.685, 3.055, 21.853], [4.683, 10.058, 21.861], [9.936, 6.558, 21.856], [1.912, 1.305, 23.612], [9.61, 4.81, 23.672], [2.151, 3.056, 19.618], [8.529, 1.805, 18.766], [8.465, 6.555, 23.249], [5.8, 1.307, 22.151], [9.608, 1.301, 23.667], [8.463, 3.056, 23.254], [3.288, 4.68, 19.44], [1.959, 3.059, 21.66], [7.223, 3.11, 19.582], [4.767, 4.582, 18.021], [7.215, 3.055, 21.668], [0.652, 3.321, 15.101], [9.935, 3.059, 21.864], [6.336, 1.226, 20.052], [8.267, 5.347, 16.563], [9.929, 10.055, 21.851], [7.168, 8.305, 23.618], [1.454, 4.516, 16.295], [1.959, 10.052, 21.659], [1.964, 6.554, 21.659], [6.78, 6.546, 19.25], [10.063, 6.008, 19.068], [4.354, 1.309, 23.672], [2.849, 6.738, 19.605], [3.212, 6.554, 23.247], [5.985, 2.952, 17.965], [7.477, 10.21, 19.412], [0.776, 8.681, 18.137], [9.426, 9.865, 18.445], [5.921, 4.737, 20.005], [9.839, 1.023, 16.264], [0.55, 4.809, 22.145], [1.534, 6.635, 18.096], [1.916, 8.307, 23.616], [6.494, 8.48, 19.855], [3.445, 1.685, 19.39], [8.463, 10.054, 23.248], [7.166, 1.309, 23.627], [8.791, 9.878, 16.336], [8.415, 7.064, 18.16], [4.356, 4.801, 23.666], [0.549, 8.308, 22.141], [5.798, 8.306, 22.147], [10.367, 8.531, 16.263], [1.113, 2.988, 17.858], [8.366, 4.835, 19.337], [8.072, 3.442, 16.19], [1.478, 0.014, 17.927], [0.755, 1.41, 20.07], [5.526, 7.818, 15.334], [10.201, 5.238, 17.182], [7.217, 1.853, 16.822], [9.791, 7.622, 14.542], [2.645, 4.302, 12.733], [2.561, 0.036, 19.78], [1.639, 1.176, 13.604], [9.31, 2.586, 14.962], [3.794, 1.054, 16.677], [7.797, 0.847, 14.834], [5.768, 2.819, 12.944], [8.857, 10.376, 12.344], [2.177, 5.882, 14.852], [8.57, 6.232, 14.931]]}, "structure_after_r2SCAN": {"cell_angstrom": [10.5, 10.5, 29.0], "elements": "O Si Si O O Si Si O O Si O O O O O O Si Si O O O O O Si O O O O O Si O O Si Si Si O O O O O Si O Si O O Si O Si O O O O O O Si Si Si O Si O Si O O O O O Si Si Si O O O O O Hf O O O O O Hf O Hf O Hf O O O O Hf O O O O O Hf O Hf Hf O Hf O O Hf Hf O O O O Hf O O Hf O O Hf Hf O Hf Hf O Hf Hf O O O Hf O O O O Hf O Hf O O Hf Hf O O O O O O Rb O Mg Mg O Mg Rb Mg Rb O Rb O O O", "tags": "10001001011011011111001100001111101001110010110010011001110010110010011122221221212122121122222112222121121211221221121211111121211221122211111111111111111111", "positions_angstrom": [[0.389, 3.509, 11.96], [0.858, 0.258, 6.714], [0.683, 7.931, 6.367], [0.767, 7.976, 7.997], [6.49, 10.041, 12.873], [5.648, 7.048, 6.621], [1.409, 3.101, 6.78], [4.587, 6.009, 13.058], [6.904, 7.275, 5.569], [4.723, 9.799, 12.705], [2.915, 9.451, 12.466], [8.52, 2.298, 8.242], [4.435, 10.248, 14.222], [8.534, 8.922, 14.392], [2.857, 6.079, 8.086], [4.649, 0.454, 11.474], [2.971, 5.806, 13.299], [7.888, 10.213, 13.558], [0.363, 8.608, 12.373], [1.911, 8.57, 10.206], [10.346, 3.455, 6.521], [1.143, 9.414, 5.833], [2.459, 2.508, 10.798], [9.583, 9.158, 11.448], [4.306, 6.373, 5.965], [8.108, 4.556, 7.02], [7.948, 8.412, 7.654], [8.141, 2.042, 5.769], [8.587, 7.904, 11.282], [7.671, 2.621, 9.582], [9.085, 5.335, 11.666], [1.905, 5.052, 10.314], [5.131, 6.755, 11.687], [8.178, 8.204, 6.033], [5.259, 0.617, 10.006], [1.36, 10.481, 8.237], [1.685, 6.778, 5.839], [4.055, 1.309, 9.072], [5.951, 9.708, 9.494], [2.206, 6.878, 12.338], [8.206, 0.493, 6.322], [6.148, 6.028, 7.769], [9.288, 3.746, 11.977], [6.993, 0.261, 7.417], [6.813, 5.681, 17.074], [1.954, 8.394, 11.83], [1.627, 2.932, 8.367], [8.802, 3.104, 6.846], [10.084, 9.594, 9.969], [5.395, 8.51, 7.35], [6.852, 3.969, 9.272], [8.733, 2.871, 10.731], [4.259, 6.3, 10.379], [9.749, 0.4, 6.837], [2.838, 5.842, 6.492], [3.021, 2.571, 9.268], [8.148, 6.391, 10.918], [6.626, 6.207, 11.426], [6.639, 9.308, 8.086], [1.596, 1.596, 6.146], [1.829, 3.876, 11.432], [2.412, 4.269, 6.207], [5.05, 8.299, 12.008], [6.547, 1.6, 10.084], [9.667, 7.594, 5.843], [8.064, 9.692, 5.328], [3.272, 5.394, 9.482], [0.899, 9.18, 9.088], [7.376, 5.182, 8.338], [8.267, 6.131, 9.31], [8.66, 3.197, 13.296], [3.926, 3.93, 9.146], [5.186, 6.531, 21.624], [4.856, 8.28, 23.435], [3.707, 10.031, 23.01], [7.664, 4.781, 23.389], [1.179, 4.743, 19.858], [10.109, 8.284, 23.433], [7.707, 10.034, 21.43], [3.895, 4.125, 16.395], [1.043, 1.281, 21.903], [3.116, 8.634, 18.974], [6.3, 4.78, 21.911], [0.64, 7.861, 19.659], [3.71, 3.031, 23.007], [2.412, 4.786, 23.386], [5.103, 6.658, 18.518], [7.713, 6.525, 21.428], [7.444, 10.312, 17.263], [10.908, 1.329, 17.933], [5.183, 3.031, 21.616], [5.182, 10.034, 21.625], [10.434, 6.535, 21.62], [2.411, 1.281, 23.376], [10.108, 4.786, 23.436], [2.619, 3.006, 19.392], [8.98, 1.774, 18.551], [8.963, 6.531, 23.013], [6.298, 1.283, 21.914], [10.106, 1.277, 23.431], [8.962, 3.032, 23.018], [3.724, 4.644, 19.144], [2.458, 3.035, 21.423], [7.67, 3.096, 19.343], [5.22, 4.564, 17.759], [7.713, 3.032, 21.431], [1.019, 3.375, 14.935], [10.434, 3.035, 21.627], [6.799, 1.216, 19.834], [8.723, 5.364, 16.346], [10.428, 10.031, 21.614], [7.667, 8.281, 23.381], [1.855, 4.513, 16.16], [2.458, 10.028, 21.422], [2.462, 6.531, 21.423], [7.211, 6.528, 19.023], [10.488, 5.988, 18.902], [4.852, 1.286, 23.435], [3.277, 6.701, 19.34], [3.71, 6.53, 23.011], [6.4, 2.916, 17.742], [7.94, 10.193, 19.223], [1.214, 8.637, 17.858], [9.868, 9.827, 18.221], [6.358, 4.711, 19.765], [10.18, 0.993, 16.025], [1.049, 4.785, 21.908], [1.97, 6.606, 17.815], [2.415, 8.283, 23.38], [6.944, 8.45, 19.656], [3.899, 1.623, 19.199], [8.961, 10.03, 23.012], [7.664, 1.285, 23.39], [9.143, 9.827, 16.17], [8.861, 7.05, 17.946], [4.854, 4.777, 23.43], [1.047, 8.285, 21.905], [6.296, 8.282, 21.911], [10.742, 8.534, 16.005], [1.596, 2.92, 17.624], [8.803, 4.843, 19.198], [8.53, 3.441, 16.111], [1.908, -0.025, 17.646], [1.201, 1.377, 19.82], [5.522, 7.804, 15.381], [10.609, 5.176, 17.06], [7.651, 1.818, 16.622], [10.133, 7.661, 14.281], [2.757, 4.301, 12.688], [2.973, -0.017, 19.523], [1.999, 1.147, 13.643], [9.698, 2.64, 14.81], [4.376, 0.97, 16.593], [7.978, 0.816, 14.766], [5.942, 2.734, 13.043], [8.971, 10.385, 12.296], [2.445, 5.967, 14.786], [9.089, 6.148, 14.681]]}, "run_times": ["melt and quench of 2 cells with the learned potential PET-MAD, 64 runs (158 atoms): 4,064 to 5,571 s each on 4 vCPUs (AMD EPYC).", "r²SCAN relaxation, 126 runs (158 atoms): 115 to 1,168 s each on 16 vCPUs (AMD EPYC, Intel Xeon).", "HSE06 single point, 4 runs (158 atoms): 514 to 966 s each on 16 vCPUs (AMD EPYC, Intel Xeon)."]}